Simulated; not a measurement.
{"formula": "V2GeN", "space_group": "P6_3/mmc", "property": "magnetic ordering temperature, exchange couplings and magnons", "method": {"name": "r²SCAN linear response, with a classical Monte Carlo", "program": "The DFT code and UppASD 6.0.2"}, "notes": ["The spins are turned slightly, with all the electrons free to relax, and the energy is mapped on E = −Σ J e·e over pairs of unit vectors, so a positive J favours parallel spins.", "The Curie–Weiss temperature is much rougher than an ordering temperature, and can have the wrong sign where couplings compete.", "A coupling's neighbours are the number of such pairs that an atom of its first site has, on average.", "The remaining notes are on the crystal's structure and ground state.", "r²SCAN can give a metal moments that are too large, or that the real one lacks, and can choose the wrong order."], "caution": "Some of these results are doubtful; see the notes after them.", "structure": {"cell": {"a": 3.001, "c": 12.208}, "sites": [["V", "4f", "1/3", "2/3", 0.5852], ["Ge", "2c", "1/3", "2/3", 0.25], ["N", "2a", 0, 0, 0]], "relaxed_in": "r²SCAN", "starting_structure": "a calculated one, made by putting other elements into a structure from the Materials Project or the Crystallography Open Database and relaxing it with the learned potential PET-OMat"}, "values": {"neel_temperature_K": 364, "mean_field_temperature_K": 630, "curie_weiss_temperature_K": -730, "model_keeps_the_order": true, "magnon_bandwidth_meV": 418, "fastest_magnon_speed_km_per_s": 110, "slowest_magnon_speed_km_per_s": 53, "mean_spins_with_what_they_induce_μB": {"V": 1.18}, "chief_couplings": [{"pair": "V–V", "distance_Å": 2.71, "neighbours": 3, "spins": "opposed", "J_meV": -41.8}, {"pair": "V–V", "distance_Å": 3.0, "neighbours": 6, "spins": "parallel", "J_meV": -5.4}, {"pair": "V–V", "distance_Å": 4.02, "neighbours": 1, "spins": "parallel", "J_meV": 59.9}, {"pair": "V–V", "distance_Å": 4.04, "neighbours": 3, "spins": "opposed", "J_meV": -9.4}, {"pair": "V–V", "distance_Å": 5.02, "neighbours": 6, "spins": "parallel", "J_meV": -3.8}, {"pair": "V–V", "distance_Å": 6.0, "neighbours": 6, "spins": "parallel", "J_meV": -3.1}, {"pair": "V–V", "distance_Å": 7.02, "neighbours": 6, "spins": "opposed", "J_meV": -3.2}]}, "ground_state": {"method": "r²SCAN", "program": "dft", "energy_above_hull_meV_per_atom": 48, "magnetic_order": "antiferromagnetic"}, "notes_on_the_results": {"notes": ["The state that began with all its spins parallel has moments of quite other sizes, and lies 45 meV per spin above this order in r²SCAN, which is far less than in the model. So its spins don't follow the model, and none of these values can be relied on.", "In this calculation it is a metal.", "All of one atom's couplings add up to: V +163 meV. In such a sum each counts as positive where it favours this order. The model fades them out between 12 and 24 Å, and each sum is of the faded ones, though the chief couplings are given whole. In the model, parallel spins lie 176 meV per spin above this order, with the structure held.", "In the model this order is stable against every small turn, so no spiral, canting or other order lies lower.", "Moments this small change their size as they turn, which the model leaves out, so the temperatures may be wrong by a factor of two or more. Couplings that oppose this order cancel 46% of those that favour it. The Monte Carlo's figure is sensitive to errors in that share.", "The magnons are from linear spin-wave theory without anisotropy. The higher magnons would be broadened by the electrons' spin flips. The model holds these small moments at a fixed size, so its magnons may be far off.", "The response is on a k-mesh of 1,024 points, with a smearing of 0.1 eV.", "A metal's distant couplings converge slowly. In our test on 142 metals of up to 16 atoms, by the force theorem, a k-mesh 1.5 times as fine, with the couplings faded out by 36 Å, changed the mean-field temperature by a median 1%. It changed those stiffnesses and magnon speeds that we would give as values by a median 3%, and one in ten by over 14%, and it reversed the order's stability against small turns in 9 of the metals."]}, "run_times": {"this_property": ["r²SCAN single point (8 atoms, 243 k-points, spin-polarised, light settings): 9 s on 4 vCPUs (AMD EPYC).", "r²SCAN single point with exchange couplings (8 atoms, 1,024 k-points, spin-polarised): 8.6 min on 8 vCPUs (Intel Xeon).", "UppASD, classical Heisenberg Monte Carlo temperature scan with the model's ground state and spin waves (4 spins and 4,794 couplings per cell, supercells of some thousands of spins): 8.3 min on 4 vCPUs (AMD EPYC).", "Together these used 1.7 vCPU-hours."]}}